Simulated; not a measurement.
{"material": "amorphous SiO₂/largely crystalline HfO₂ with an oxide layer of 75% W and 25% Ge", "family": "dipole layers between amorphous silica and largely crystalline hafnia", "design": {"dopant": "W", "codopant": "Ge", "share": 25}, "added_cations_1e14_per_cm2": {"Ge": 1.81, "W": 5.44}, "method": "Learned potentials made this structure. NEP89 quenched the two films, and PET-MAD relaxed them, and then, with every mass set to 25 u, melted the middle of the stack at 5000 K, held it at 3200 K for 4.5 ps, cooled it to 1400 K in 9 ps and then to 100 K, and relaxed it. r²SCAN at 500 eV (PAW, Γ point, dipole correction) then relaxed it for up to 12 steps, towards 0.12 eV/Å. Atoms tagged 0 stayed where the potentials put them, and those tagged 2 moved as one body. The undoped stacks' and crystalline oxides' values were calculated beforehand in the DFT code, with the same PAW files. A threshold shift is the vacuum step of a blank, which is the same stack with a layer of HfO₂, less this stack's.", "check_against_measurements": "This method missed its check: for six elements, differences between mean shifts were 0.32 V off, where 0.25 was allowed and predicting no change gives 0.44. That supports a large change's direction, and not its size. The other quantities are unchecked. No measured shift was compared for Ge. No measured shift was compared for W.", "limits": "There is no silicon channel, gate metal or fixed charge, and the layer was put at the interface by hand. The potentials have no explicit long-range electrostatics. PET-MAD's energies favour large dipoles more than r²SCAN's do, so it probably exaggerates differences between layers. The slab's free faces can set its gap. The melt's height is fixed by an assumed volume for each oxide, which the added thickness mostly repeats.", "note": "This is one small glass. Its step scatters from glass to glass by 0.6 to 1.2 V, depending on the layer, so only the mean of many is a prediction. A state's shares are as the DFT code divides it among the atoms, and another division would give other shares.", "zero_of_the_shifts": "The blank only adds HfO₂ to HfO₂, which should shift nothing, yet its vacuum step lies 0.26 ± 0.05 V from that of the stack with no layer, for an unknown cause. So the zero of these shifts is unsure by about that much, and those from the blank were mostly more negative than the measured ones.", "threshold_shift_of_all_cells_V": {"mean": -0.291, "standard_error": 0.09, "cells": 120, "mean_from_the_stack_with_no_layer": -0.028}, "r2SCAN": {"vacuum_step_hafnia_less_silica_eV": -1.359, "slab_gap_eV": 2.903, "highest_filled_state_shares": {"Si": 0.0, "O": 0.95, "Hf": 0.04, "W": 0.0, "Ge": 0.0}, "lowest_empty_state_shares": {"Si": 0.01, "O": 0.39, "Hf": 0.01, "W": 0.58, "Ge": 0.01}, "threshold_shift_V": -0.436, "largest_force_left_eV_per_angstrom": 0.217, "dopants": {"Ge": {"effective_coordination_number": 4.46, "oxygen_bond_angstrom": 1.782, "share_of_its_oxygens_on_Si": 0.0, "share_of_its_oxygens_on_Hf": 0.44}, "W": {"effective_coordination_number": 4.24, "oxygen_bond_angstrom": 1.808, "share_of_its_oxygens_on_Si": 0.09, "share_of_its_oxygens_on_Hf": 0.3}}, "Si_O_Si_bridges": 47, "oxygens_on_one_Si": 2, "O_O_bonds": 0}, "structure_from_the_learned_potentials": {"cell_angstrom": [10.5, 10.5, 30.0], "elements": "Si O O Si O O Si O O O O O O O O O O O Si Si O Si O O O O Si Si O O Si O O Si Si O Si O Si Si O O O O Si Si O O O O O O O Si Si O O O Si Si Si O O Si O O O Si O O O Si O O O O Hf O O O O Hf O O O O Hf O O O O O O Hf O Hf O O Hf O O O O Hf Hf Hf Hf Hf O Hf Hf Hf Hf O Hf Hf Hf O Hf O O O O Hf O Hf O O O O O O O O O O Hf O O Hf O Hf O O W W O Ge O W O O O O O O O O Ge O O O W O O O W O W O O O O O", "tags": "001001101000110110010000100110111011001001111000011011011100100101110101111211211112112222121222212212221121211121221122111221112212122211222112111111111111111111111111111111", "positions_angstrom": [[9.808, 4.388, 5.874], [6.827, 3.411, 7.667], [9.875, 6.639, 11.854], [0.954, 9.727, 6.321], [6.502, 7.398, 5.325], [4.675, 6.751, 9.934], [2.98, 4.481, 8.998], [2.878, 5.903, 8.23], [8.481, 7.52, 9.68], [0.759, 0.532, 5.335], [5.803, 4.938, 5.877], [9.678, 7.114, 7.329], [5.975, 4.494, 12.936], [4.391, 0.943, 11.358], [9.866, 4.404, 7.488], [3.001, 8.393, 8.908], [9.606, 1.249, 11.772], [4.779, 7.23, 7.162], [6.358, 0.833, 6.309], [8.706, 0.105, 11.002], [8.28, 4.0, 5.479], [10.03, 7.358, 5.766], [0.396, 3.266, 5.381], [7.738, 0.859, 7.208], [6.201, 4.282, 10.173], [0.888, 8.255, 5.64], [6.811, 3.658, 6.071], [9.657, 7.85, 10.768], [2.296, 9.863, 10.963], [4.859, 0.7, 7.025], [0.031, 3.989, 8.876], [2.439, 7.263, 11.226], [6.642, 2.38, 11.902], [3.263, 0.778, 7.459], [5.808, 3.314, 8.92], [3.144, 4.756, 10.607], [3.914, 7.117, 8.505], [10.159, 9.804, 7.343], [5.962, 1.237, 10.982], [6.037, 6.415, 6.52], [4.265, 3.652, 8.486], [0.172, 3.815, 12.032], [5.938, 1.789, 9.456], [1.614, 3.73, 8.688], [3.658, 6.22, 11.128], [0.844, 1.93, 6.186], [7.196, 6.24, 7.679], [6.655, 10.052, 5.328], [10.175, 5.834, 5.199], [1.743, 1.847, 11.197], [10.183, 5.224, 9.863], [2.39, 1.992, 6.749], [0.482, 8.238, 9.912], [2.903, 0.821, 10.651], [7.415, 8.677, 5.722], [9.202, 9.176, 11.569], [10.068, 2.713, 9.767], [3.132, 0.98, 9.058], [9.21, 0.554, 7.855], [8.287, 7.394, 8.097], [0.183, 2.362, 11.241], [6.299, 2.237, 5.464], [8.869, 8.301, 5.078], [2.041, 8.461, 10.225], [10.222, 1.77, 7.386], [8.261, 4.589, 11.715], [7.07, 0.066, 11.163], [6.802, 3.963, 11.656], [7.6, 8.695, 7.365], [9.009, 0.274, 9.419], [2.43, 9.941, 6.989], [9.772, 5.065, 11.436], [7.798, 3.18, 19.878], [4.348, 5.432, 19.284], [6.211, 5.462, 21.243], [6.265, 9.06, 24.911], [6.327, 4.472, 19.143], [4.266, 8.006, 18.72], [2.767, 9.063, 24.913], [9.845, 2.736, 21.093], [1.233, 4.072, 16.549], [1.322, 2.083, 17.377], [9.554, 7.729, 19.936], [4.512, 6.657, 22.908], [1.028, 5.442, 19.409], [7.614, 0.112, 16.072], [4.51, 2.66, 24.485], [9.763, 6.621, 24.87], [1.014, 9.382, 23.099], [2.764, 3.808, 24.922], [1.223, 8.191, 19.056], [6.261, 1.367, 24.855], [9.842, 1.76, 16.903], [2.764, 10.497, 23.379], [1.006, 1.412, 22.9], [6.266, 10.498, 23.383], [4.51, 1.407, 22.899], [4.142, 6.094, 12.651], [9.765, 0.001, 23.385], [9.765, 9.065, 24.917], [9.794, 5.568, 21.319], [4.515, 9.38, 23.094], [8.014, 1.411, 22.903], [4.515, 7.914, 24.489], [0.959, 1.52, 20.725], [8.153, 1.427, 20.802], [1.011, 2.659, 24.49], [4.909, 1.979, 17.745], [6.258, 3.808, 24.912], [1.095, 6.895, 20.755], [7.868, 6.912, 20.84], [9.626, 4.26, 19.728], [8.017, 7.914, 24.49], [6.241, 7.988, 20.678], [6.262, 5.248, 23.388], [2.762, 5.249, 23.395], [2.679, 4.204, 19.61], [1.456, 0.611, 18.876], [1.014, 7.916, 24.494], [9.762, 1.369, 24.86], [5.048, 2.935, 19.809], [2.711, 0.147, 21.151], [3.17, 2.938, 17.932], [9.764, 5.251, 23.396], [8.017, 6.66, 22.907], [2.779, 9.495, 19.255], [9.798, 0.228, 21.196], [6.291, 0.622, 21.269], [8.014, 4.134, 23.102], [8.018, 9.382, 23.097], [2.734, 5.517, 21.283], [2.764, 6.62, 24.866], [2.103, 7.491, 14.962], [2.76, 1.366, 24.85], [1.013, 4.135, 23.107], [6.267, 6.618, 24.86], [4.569, 6.889, 20.765], [4.363, 0.408, 19.026], [4.509, 4.131, 23.097], [8.012, 2.662, 24.489], [9.761, 3.81, 24.922], [4.43, 1.39, 20.831], [0.803, 3.038, 19.144], [1.01, 6.662, 22.912], [8.992, 5.757, 16.348], [8.755, 0.379, 17.306], [2.867, 8.052, 20.851], [10.138, 7.872, 18.219], [7.89, 0.649, 18.858], [2.188, 9.245, 15.313], [10.299, 5.634, 14.95], [6.156, 6.075, 17.655], [8.03, 5.606, 19.393], [2.503, 4.985, 14.36], [0.573, 9.745, 15.105], [2.68, 2.707, 20.934], [0.464, 6.728, 17.033], [4.819, 7.924, 15.985], [3.594, 1.403, 14.77], [3.274, 10.263, 14.136], [8.608, 7.295, 17.3], [9.889, 9.504, 17.577], [4.348, 4.624, 13.841], [2.1, 1.573, 15.636], [7.63, 5.428, 15.388], [2.598, 9.468, 17.037], [4.608, 6.867, 17.312], [9.248, 4.444, 17.527], [1.514, 5.636, 15.778], [4.927, 5.058, 15.372], [3.932, 2.798, 13.716], [6.28, 3.304, 17.552], [3.02, 5.959, 16.961], [4.879, 1.316, 15.896]]}, "structure_after_r2SCAN": {"cell_angstrom": [10.5, 10.5, 30.0], "elements": "Si O O Si O O Si O O O O O O O O O O O Si Si O Si O O O O Si Si O O Si O O Si Si O Si O Si Si O O O O Si Si O O O O O O O Si Si O O O Si Si Si O O Si O O O Si O O O Si O O O O Hf O O O O Hf O O O O Hf O O O O O O Hf O Hf O O Hf O O O O Hf Hf Hf Hf Hf O Hf Hf Hf Hf O Hf Hf Hf O Hf O O O O Hf O Hf O O O O O O O O O O Hf O O Hf O Hf O O W W O Ge O W O O O O O O O O Ge O O O W O O O W O W O O O O O", "tags": "001001101000110110010000100110111011001001111000011011011100100101110101111211211112112222121222212212221121211121221122111221112212122211222112111111111111111111111111111111", "positions_angstrom": [[9.808, 4.388, 5.874], [6.827, 3.411, 7.667], [9.869, 6.663, 11.837], [0.954, 9.727, 6.321], [6.502, 7.398, 5.325], [4.692, 6.789, 9.917], [2.996, 4.491, 9.015], [2.878, 5.903, 8.23], [8.484, 7.524, 9.679], [0.759, 0.532, 5.335], [5.803, 4.938, 5.877], [9.678, 7.114, 7.329], [6.259, 4.881, 12.881], [4.381, 0.997, 11.381], [9.866, 4.404, 7.488], [2.986, 8.39, 8.898], [9.636, 1.3, 11.773], [4.779, 7.23, 7.162], [6.358, 0.833, 6.309], [8.712, 0.168, 11.018], [8.28, 4.0, 5.479], [10.03, 7.358, 5.766], [0.396, 3.266, 5.381], [7.738, 0.859, 7.208], [6.199, 4.37, 10.139], [0.888, 8.255, 5.64], [6.811, 3.658, 6.071], [9.643, 7.893, 10.774], [2.343, 9.862, 10.976], [4.859, 0.7, 7.025], [0.08, 4.016, 8.86], [2.41, 7.245, 11.19], [6.5, 2.557, 11.976], [3.263, 0.778, 7.459], [5.813, 3.354, 8.925], [3.197, 4.786, 10.621], [3.914, 7.117, 8.505], [10.159, 9.804, 7.343], [5.944, 1.349, 11.05], [6.037, 6.415, 6.52], [4.265, 3.652, 8.486], [0.253, 3.864, 12.022], [5.959, 1.853, 9.508], [1.652, 3.714, 8.677], [3.684, 6.268, 11.116], [0.844, 1.93, 6.186], [7.196, 6.24, 7.679], [6.655, 10.052, 5.328], [10.175, 5.834, 5.199], [1.755, 1.86, 11.166], [10.344, 5.287, 9.834], [2.39, 1.992, 6.749], [0.467, 8.306, 9.93], [2.918, 0.831, 10.651], [7.415, 8.677, 5.722], [9.162, 9.213, 11.567], [10.081, 2.768, 9.77], [3.15, 0.968, 9.058], [9.21, 0.554, 7.855], [8.287, 7.394, 8.097], [0.213, 2.407, 11.236], [6.299, 2.237, 5.464], [8.869, 8.301, 5.078], [2.038, 8.476, 10.221], [10.222, 1.77, 7.386], [8.374, 4.514, 11.507], [7.092, 0.222, 11.243], [6.85, 4.09, 11.607], [7.6, 8.695, 7.365], [9.0, 0.299, 9.426], [2.43, 9.941, 6.989], [9.862, 5.097, 11.38], [8.352, 4.074, 20.319], [4.907, 6.347, 19.74], [6.764, 6.386, 21.711], [6.823, 10.009, 25.383], [6.883, 5.369, 19.579], [4.822, 8.904, 19.231], [3.324, 10.011, 25.385], [10.398, 3.669, 21.562], [1.78, 4.893, 17.061], [1.872, 2.938, 17.851], [10.125, 8.633, 20.386], [5.069, 7.606, 23.381], [1.572, 6.343, 19.866], [8.162, 0.931, 16.587], [5.067, 3.608, 24.957], [10.321, 7.57, 25.342], [1.571, 10.33, 23.572], [3.321, 4.756, 25.394], [1.81, 9.046, 19.523], [6.818, 2.315, 25.328], [10.395, 2.622, 17.344], [3.321, 11.446, 23.851], [1.563, 2.36, 23.372], [6.823, 11.446, 23.855], [5.067, 2.355, 23.371], [4.256, 6.323, 12.611], [10.322, 0.95, 23.858], [10.323, 10.013, 25.39], [10.343, 6.489, 21.781], [5.072, 10.328, 23.566], [8.571, 2.359, 23.376], [5.073, 8.862, 24.961], [1.515, 2.442, 21.197], [8.712, 2.346, 21.275], [1.568, 3.608, 24.962], [5.469, 2.857, 18.222], [6.816, 4.757, 25.384], [1.65, 7.79, 21.226], [8.437, 7.824, 21.301], [10.174, 5.164, 20.185], [8.574, 8.862, 24.962], [6.805, 8.895, 21.142], [6.819, 6.196, 23.861], [3.32, 6.197, 23.867], [3.227, 5.11, 20.052], [2.008, 1.489, 19.364], [1.572, 8.864, 24.967], [10.319, 2.317, 25.332], [5.621, 3.835, 20.268], [3.267, 1.073, 21.638], [3.725, 3.788, 18.406], [10.321, 6.2, 23.868], [8.574, 7.608, 23.38], [3.33, 10.392, 19.756], [10.362, 1.161, 21.674], [6.849, 1.546, 21.741], [8.572, 5.082, 23.575], [8.575, 10.331, 23.569], [3.288, 6.424, 21.736], [3.321, 7.569, 25.338], [2.753, 8.124, 15.341], [3.317, 2.315, 25.323], [1.57, 5.083, 23.58], [6.824, 7.566, 25.332], [5.134, 7.806, 21.247], [4.909, 1.296, 19.507], [5.066, 5.079, 23.57], [8.569, 3.61, 24.962], [10.318, 4.759, 25.394], [4.989, 2.304, 21.302], [1.348, 3.925, 19.607], [1.567, 7.611, 23.384], [9.598, 6.685, 16.813], [9.337, 1.235, 17.781], [3.422, 8.968, 21.353], [10.742, 8.74, 18.662], [8.507, 1.517, 19.351], [2.836, 9.878, 15.795], [10.912, 6.413, 15.401], [6.649, 6.942, 18.024], [8.569, 6.509, 19.86], [3.019, 5.574, 14.794], [1.248, 10.389, 15.469], [3.243, 3.624, 21.374], [1.013, 7.626, 17.404], [5.199, 8.779, 16.447], [4.123, 2.085, 15.288], [3.922, 10.934, 14.678], [9.18, 8.174, 17.829], [10.502, 10.376, 18.005], [4.767, 5.127, 13.985], [2.644, 2.344, 16.133], [8.248, 6.463, 15.809], [3.119, 10.233, 17.523], [5.094, 7.75, 17.823], [9.765, 5.341, 17.975], [2.114, 6.382, 16.162], [5.564, 5.718, 15.356], [4.35, 3.32, 14.04], [6.818, 4.198, 18.002], [3.61, 6.71, 17.411], [5.426, 2.164, 16.386]]}, "run_times": ["melt and quench of 2 cells with the learned potential PET-MAD, 64 runs (174 atoms): 2,269 to 6,109 s each on 4 vCPUs (AMD EPYC, Intel Xeon).", "r²SCAN relaxation, 127 runs (174 atoms): 127 to 1,361 s each on 16 vCPUs (AMD EPYC, Intel Xeon).", "HSE06 single point, 4 runs (174 atoms): 421 to 807 s each on 16 vCPUs (AMD EPYC, Intel Xeon)."]}